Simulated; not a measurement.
{"formula": "Zr3Ti2Ga3", "space_group": "P6_3/mcm", "property": "surface energy and work function", "of": {"face": "(1 0 -1 1)", "terminations": ["2 Zr, with TiGa at 0.68 Å beneath it as cut", "TiGa, with ZrGa at 0.39 Å beneath it as cut"]}, "method": {"name": "r²SCAN on a slab", "program": "dft", "known_error": "In our r²SCAN tests on four faces of Fe and Ni, work functions were 0.25 to 1.0 eV too low, and Fe's mean surface energy matched measurement; other magnets' are untested."}, "notes": ["The slab was started in the crystal's magnetic order, and no other was tried at the face.", "The surface stress is rough: in our test on one face of a metal, it went from 0.8 to 1.9 N/m with the mesh and the thickness.", "The moments are sizes, for each element's outermost atoms, however deep those lie. Each is within a sphere whose radius is about 0.4 of its atom's shortest bond, so a change in that bond at the face changes the value by that alone.", "The cut breaks 15.8 Zr–Ga (2.77 to 3.01 Å), 11.5 Zr–Ti (3.35 Å), 11.5 Zr–Zr (3.36 Å), 8.6 Ti–Ga (2.78 Å), 4.3 Ga–Ga (3.17 Å) and 2.9 Ti–Ti (2.75 Å) bonds per nm², for the two new faces together.", "The slab's two sides differ, so its energy and stress are their means, and any pair of numbers is in the order of the terminations.", "The slab is bare and stoichiometric. A learned potential (PET-OMat) chose its cut and starting positions, from which r²SCAN relaxed it, with its middle held. A reconstruction may have been missed, and no other thickness was tried.", "The remaining notes are on the crystal's structure and ground state.", "r²SCAN can give a metal moments that are too large, or that the real one lacks, and can choose the wrong order."], "caution": "The crystal's structure or ground state is in some doubt; see the notes after the results.", "values": {"mean_surface_energy_J_per_m2": 2.02, "work_function_eV": [3.35, 3.82], "mean_tensile_surface_stress_averaged_over_directions_N_per_m": 0.9, "outer_atoms_move_out_from_slab_middle_A": [{"Zr": -0.33}, {"Ti": -0.16, "Ga": -0.28}], "moment_within_spheres_of_topmost_atoms_μB": [{"Ti": 1.22}, {"Ti": 1.04}], "their_moment_within_spheres_in_the_crystal_μB": [{"Ti": 0.59}, {"Ti": 0.59}]}, "structure": {"cell": {"a": 7.928, "c": 5.491}, "sites": [["Zr", "6g", 0.2443, 0, 0.25], ["Ti", "4d", "1/3", "2/3", 0], ["Ga", "6g", 0.5999, 0, 0.25]], "relaxed_in": "r²SCAN", "starting_structure": "a measured one from the Crystallography Open Database", "slab": {"atoms": 48, "thickness_A": 12.9, "surface_cell": {"a": 7.93, "b": 9.64, "gamma": 65.7}}}, "ground_state": {"method": "r²SCAN", "program": "dft", "energy_above_hull_meV_per_atom": 0, "magnetic_order": "ferromagnetic", "kind_of_order_is_decided_in_this_method": false}, "notes_on_the_results": {"notes": ["Another cut of this face gives 1.96 J/m².", "The remaining notes are on the crystal's structure and ground state.", "The magnetic order is undecided, since the lowest states are too close to rank with confidence."]}, "run_times": {"this_property": ["The learned potential PET-OMat, first guess at the structure, which DFT may not use (16 atoms): 9 s on 4 vCPUs (Intel Xeon).", "The learned potential PET-OMat, screening and relaxations of candidate slabs, 3 runs (at most 96 atoms): from 72 s (1 face) to 2.8 min (11 faces) on 16 vCPUs (AMD EPYC), summing to 5.2 min.", "r²SCAN relaxation in a fixed cell, 5 runs (spin-polarised, cell with vacuum): from 71 s (32 atoms, 25 k-points, 5 steps) to 11 min (48 atoms, 20 k-points, 7 steps) on 16 vCPUs (AMD EPYC), summing to 19 min.", "r²SCAN single point, 9 runs (spin-polarised): from 27 s (16 atoms, 588 k-points) to 9.7 min (48 atoms, 42 k-points, cell with vacuum) on 16 vCPUs (AMD EPYC), summing to 26 min.", "Together these used 13 vCPU-hours.", "These runs were for 5 cuts of its faces together."]}}